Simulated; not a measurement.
{"formula": "Li2TlNbS4", "space_group": "I-42m", "property": "Bader charges", "method": {"name": "r²SCAN, with Bader's analysis of the density", "program": "our DFT code", "known_error": "In our tests on over 100 crystals, our DFT code's and VASP's mean charges of an element differed by 0.01 e in the median, and by about 0.3 e at most, in perchlorates, where our DFT code's match a calculation with all the electrons."}, "notes": ["A Bader charge is not an oxidation state: in a salt it's usually smaller, and in an alloy it also counts how the atoms share the space.", "Our own script averages the atoms' charges, and gives any maximum of the density on a bond between two like atoms of a non-metal or metalloid to those atoms.", "The values leave out spin–orbit coupling.", "The remaining notes are on the crystal's structure and ground state.", "The gap in r²SCAN is typically 20 to 30% too narrow, by our tests."], "values": {"mean_charges_e": {"Li": 0.9, "Tl": 0.66, "Nb": 1.97, "S": -1.11}, "mean_basin_volumes_Å3": {"Li": 4.2, "Tl": 29.8, "Nb": 14.1, "S": 34.6}}, "structure": {"cell": {"a": 6.698, "c": 8.506}, "sites": [["Li", "4d", 0, 0.5, 0.25], ["Tl", "2a", 0, 0, 0], ["Nb", "2b", 0, 0, 0.5], ["S", "8i", 0.1956, 0.1956, 0.3429]], "relaxed_in": "r²SCAN", "starting_structure": "a calculated one from the Alexandria database"}, "ground_state": {"method": "r²SCAN", "program": "our DFT code", "energy_above_hull_meV_per_atom": 31, "magnetic_order": "none"}, "run_times": {"this_property": ["Our DFT code, r²SCAN single point with Bader charges (8 atoms, 192 k-points): 15 s on 4 vCPUs (Intel Xeon)."]}}